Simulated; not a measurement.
{"formula": "Ca2Ir2InSn3", "space_group": "Cm", "property": "surface energy and work function", "of": {"face": "(0 1 0)", "termination": "Ca2Ir2InSn3, with Ca2Ir2InSn3 at 2.18 Å beneath it as cut"}, "method": {"name": "r²SCAN on a slab", "program": "dft", "known_error": "In our r²SCAN tests, work functions were 0.2 eV too low on average and up to 0.7 (37 faces of 16 crystals), and five elements' mean surface energies within 21% of measurement; compounds' are untested."}, "notes": ["The surface stress is rough: in our test on one face of a metal, it went from 0.8 to 1.9 N/m with the mesh and the thickness.", "The slab is bare and stoichiometric. A learned potential (PET-OMat) chose its cut and starting positions, from which r²SCAN relaxed it. A reconstruction may have been missed, and no other thickness was tried.", "The values leave out spin–orbit coupling."], "structure": {"cell": {"a": 10.799, "b": 4.354, "c": 7.58, "beta": 90.33}, "sites": [["Ca", "2a", 0, 0, 0], ["Ca", "2a", 0.1354, 0, 0.5013], ["Ir", "2a", 0.279, 0, 0.9974], ["Ir", "2a", 0.8549, 0, 0.5085], ["In", "2a", 0.4257, 0, 0.2985], ["Sn", "2a", 0.4218, 0, 0.7012], ["Sn", "2a", 0.7116, 0, 0.8014], ["Sn", "2a", 0.7183, 0, 0.2058]], "relaxed_in": "r²SCAN", "starting_structure": "a calculated one from the Open Quantum Materials Database", "slab": {"atoms": 40, "thickness_A": 10.9, "surface_cell": {"a": 7.58, "b": 10.8, "gamma": 89.7}}}, "values": {"surface_energy_J_per_m2": 1.17, "work_function_eV": 4.04, "tensile_surface_stress_averaged_over_directions_N_per_m": 1.5, "outer_atoms_move_out_from_slab_middle_A": {"Ca": -0.01, "Ir": -0.18, "In": 0.1, "Sn": 0.11}}, "ground_state": {"method": "r²SCAN", "program": "dft", "energy_above_hull_meV_per_atom": 0, "magnetic_order": "none"}, "notes_on_the_results": {"notes": ["The cut breaks 14.7 Ca–Sn (3.25 to 3.56 Å), 7.3 Ir–Sn (2.72 to 2.77 Å), 4.9 Ca–In (3.24 to 3.49 Å), 4.9 Ca–Ir (3.22 to 3.23 Å), 2.4 In–Sn (3.20 Å), 2.4 Ir–In (2.81 Å) and 2.4 Sn–Sn (3.24 Å) bonds per nm², for the two new faces together."]}, "run_times": {"this_property": ["The learned potential PET-OMat, first guess at the structure, which DFT may not use (8 atoms): 10 s on 4 vCPUs (Intel Xeon).", "The learned potential PET-OMat, screening and relaxations of candidate slabs, 3 runs (at most 112 atoms): from 31 s (1 face) to 1.9 min (14 faces) on 16 vCPUs (Intel Xeon), summing to 3.1 min.", "r²SCAN relaxation in a fixed cell, 4 runs (cell with vacuum, 5 steps): from 26 s (16 atoms, 81 k-points) to 2.0 min (40 atoms, 20 k-points) on 16 vCPUs, summing to 5.4 min.", "r²SCAN single point, 7 runs: from 21 s (8 atoms, 1,521 k-points) to 2.6 min (40 atoms, 48 k-points, cell with vacuum) on 16 vCPUs, summing to 6.9 min.", "Together these used 4.1 vCPU-hours.", "These runs were for 4 cuts of its faces together."]}}